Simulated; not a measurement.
{"formula": "MgCdS2", "space_group": "P3m1", "property": "elastic stiffness", "method": {"name": "r²SCAN, from the stresses under strains of about 1% with the atoms relaxed, at 0 K", "program": "dft", "known_error": "In our tests of r²SCAN on semiconductors and insulators without moments, the bulk modulus was typically 6% from the measured one (167 crystals), and the shear modulus 4%, mostly too high (57)."}, "notes": ["The constants are the independent ones, in Voigt's notation, with x along a and y in the plane of a and b.", "The remaining notes are on the crystal's structure and ground state.", "The gap in r²SCAN is typically 20 to 30% too narrow, by our tests."], "caution": "The crystal's structure or ground state is in some doubt; see the notes after the results.", "values": {"bulk_modulus_GPa": null, "shear_modulus_GPa": null, "young_modulus_GPa": null, "poisson_ratio": null, "elastically_stable": false, "elastic_constants_GPa": {"C11": 53.4, "C12": 69.7, "C13": 34.7, "C33": 127, "C44": 6.6, "C14": -16.9}, "density_g_per_cm3": 3.85}, "structure": {"cell": {"a": 3.899, "c": 6.571}, "sites": [["Mg", "1a", 0, 0, 0], ["Cd", "1b", "1/3", "2/3", 0.4708], ["S", "1b", "1/3", "2/3", 0.8431], ["S", "1c", "2/3", "1/3", 0.2771]], "relaxed_in": "r²SCAN", "starting_structure": "a calculated one from the Alexandria database"}, "ground_state": {"method": "r²SCAN", "program": "dft", "energy_above_hull_meV_per_atom": 86, "magnetic_order": "none"}, "notes_on_the_results": {"notes": ["The crystal is mechanically unstable, and has no moduli: a strain in the proportions ε₅ = 0.7, ε₆ = 1 lowers its energy.", "The remaining notes are on the crystal's structure and ground state.", "Another structure of this formula, one built by analogy in space group P-4m2, lies 68 meV per atom below the crystal."]}, "run_times": {"this_property": ["r²SCAN relaxation in a fixed cell for the elastic constants, 5 runs (4 atoms, 243 k-points): from 13 s (2 steps) to 40 s (5 steps) on 4 vCPUs (Intel Xeon), summing to 2.2 min."]}}